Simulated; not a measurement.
{"formula": "WPd4Pt", "space_group": "P2/m", "property": "relaxed structure and formation energy", "method": {"name": "r²SCAN", "program": "dft", "known_error": "On alloys and other crystals with few anions or none in our tests, it missed measured formation enthalpies by 0.05 eV per atom and volumes by 1.5% on average. Its competing phases and elements may have used any of our builds. Put on one zero, their energies agreed within 0.13 meV per atom in nine of ten, but about one magnetic run in fifty ended in another state."}, "notes": ["A learned potential took the relaxation's first steps, and DFT finished it. No distortion of lower symmetry was looked for, except any that an order of spins or orbitals brings, so the crystal may be unstable against one.", "The values with spin–orbit coupling rest on a further run, with no atom moved. All the others leave it out.", "The hull is built from a list of measured and predicted phases of these elements, in the same method. Most of those were relaxed by a learned potential and then loosely by DFT, which in a few left the potential's cell as it was.", "In our tests the cohesive energies of 22 transition metals missed by 0.4 eV per atom on average, and a compound carries its elements' errors in proportion.", "The states at the Fermi level are averaged over about 0.1 eV.", "A label such as Pd1 counts that element's sites, in the structure's order.", "The formation energy is relative to bcc W, fcc Pd (ferromagnetic in r²SCAN, unlike the real metal; the moments lower that metal by about 10 meV per Pd atom) and fcc Pt.", "Our list of phases has no other structure of this formula, so none was compared."], "values": {"formation_energy_eV_per_atom": -0.092, "energy_above_hull_meV_per_atom": 75, "cohesive_energy_eV_per_atom": 5.1, "band_gap_eV": 0.0, "states_at_fermi_level_per_eV_per_atom": 0.72, "unenhanced_sommerfeld_coefficient_mJ_per_K2_per_mol_of_atoms": 1.69, "density_g_per_cm3": 14.84, "volume_Å3_per_atom": 15.01, "magnetic_order": "none", "formation_energy_with_spin_orbit_eV_per_atom": -0.086, "band_gap_with_spin_orbit_eV": 0.0, "states_at_fermi_level_with_spin_orbit_per_eV_per_atom": 0.71, "dimensions_of_bonding": 3, "is_polar": false, "nearest_neighbours_Å": {"W–Pd": 2.7, "Pd–Pt": 2.73}, "neighbours": {"W": "6 Pd (2 at 2.70 and 4 at 2.74 Å), 2 W at 2.77 Å and 4 Pt at 2.78 Å [cuboctahedron]", "Pd1": "1 W at 2.70 Å, 9 Pd at 2.73 to 2.86 Å and 2 Pt at 2.76 Å [cuboctahedron]", "Pd2": "1 Pt at 2.73 Å, 9 Pd at 2.73 to 2.83 Å and 2 W at 2.74 Å [cuboctahedron]", "Pt": "6 Pd (2 at 2.73 and 4 at 2.76 Å), 2 Pt at 2.77 Å and 4 W at 2.78 Å [cuboctahedron]"}, "lowest_mixture_of_other_formulas": [{"formula": "WPd8", "space_group": "I4/mmm", "share_of_atoms": 0.75, "formation_energy_eV_per_atom": -0.107, "structure_is_from": "Alexandria"}, {"formula": "WPt2", "space_group": "Immm", "share_of_atoms": 0.25, "formation_energy_eV_per_atom": -0.348, "structure_is_from": "the Materials Project"}], "energy_above_that_mixture_meV_per_atom": 75}, "structure": {"cell": {"a": 4.815, "b": 2.767, "c": 6.759, "beta": 90.68}, "sites": [["W", "1a", 0, 0, 0], ["Pd", "2m", 0.323, 0, 0.3285], ["Pd", "2n", 0.165, 0.5, 0.6719], ["Pt", "1e", 0.5, 0.5, 0]], "relaxed_in": "r²SCAN", "before_relaxation": {"source": "a calculated one from the Alexandria database", "space_group": "P2/m", "cell": {"a": 4.86, "b": 2.788, "c": 6.824, "beta": 90.61}, "sites": [["W", "1a", 0, 0, 0], ["Pd", "2m", 0.3226, 0, 0.3283], ["Pd", "2n", 0.1661, 0.5, 0.6719], ["Pt", "1e", 0.5, 0.5, 0]]}}, "notes_on_the_results": {"notes": ["No lower state came from starting with parallel or opposed spins."]}, "run_times": {"relaxation_and_ground_state": ["The learned potential PET-MAD, first guess at the structure, which DFT may not use (6 atoms): 18 s on 4 vCPUs (AMD EPYC).", "r²SCAN single point, 8 runs (6 atoms): from 11 s (360 k-points, light settings) to 29 s (900 k-points) on 4 vCPUs, summing to 2.3 min.", "r²SCAN single point, 4 runs (12 atoms, spin-polarised, light settings): from 9 s to 13 s (both of those: 180 k-points) on 16 vCPUs (AMD EPYC), summing to 44 s.", "r²SCAN relaxation, 2 runs (6 atoms): 9 s (440 k-points, 6 steps) and 12 s (900 k-points, 4 steps) on 16 vCPUs (AMD EPYC).", "r²SCAN single point with band energies (6 atoms, 448 k-points, bands at 628 k-points): 14 s on 16 vCPUs (AMD EPYC).", "r²SCAN single point with density of states (6 atoms, 216 k-points, 1,728-point k-mesh for the density of states): 11 s on 16 vCPUs (AMD EPYC).", "r²SCAN+SOC single point with density of states (6 atoms, 216 k-points, 1,728-point k-mesh for the density of states): 27 s on 16 vCPUs (AMD EPYC).", "Together these used 41 vCPU-minutes."]}}